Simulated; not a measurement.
{"material": "rutile TiO₂ with 1 Al for Ti and 1 F for O in 8 formula units, in the lowest arrangement found, as a (101) film clamped to the lattice of SnO₂", "wanted": "its permittivity, soft modes and gap, as a capacitor's dielectric", "series": ["rutile TiO₂ with 1 Al for Ti in 8 formula units, made neutral, in the lowest arrangement found, as a (101) film clamped to the lattice of SnO₂: what makes it neutral changes", "rutile TiO₂ with 1 Al for Ti and 1 F for O in 8 formula units, in the lowest arrangement found, as a (hkl) film clamped to the lattice of SnO₂: the film's plane changes", "rutile TiO₂ with 1 Al for Ti and 1 F for O in 8 formula units, in the lowest arrangement found, as a (101) film clamped to the lattice of an electrode: the electrode changes"], "method": "Plane-wave PAW DFT in VASP 6.6.1 (a patched build, r10), at 0 K and without spin, in a neutral periodic cell, Ti₇AlO₁₅F. It has a cutoff of 600 eV, mostly the GW potentials, a correction for Pulay stress, and 16 k-points, moved a quarter of a step off Γ. The learned potential PET-MAD relaxed all 5 distinct arrangements of the added and missing atoms, and the film keeps the stress-free cell's. It then searched for distortions from 33 shaken starts, and PBEsol relaxed its lowest 3 minima and went on from the lowest. The arrangements had two searches, of which the second and longer favoured symmetric ones, and replaced the first only if PBEsol put it 3 meV per formula unit lower. Each functional relaxed the atoms and the lattice itself, and went on downhill wherever a vibration at Γ was unstable, alone or with a strain, whose stiffness was taken from the learned potential. So only distortions with this cell's period were tried. The film is a bulk cell with no surfaces, which can stretch and shear out of its plane. Its strain is counted from the stress-free cell's lattice in the same functional, with the shear that its dopants' order gives it, and is positive in tension. The electrode gives only its lattice, which is relaxed in that functional without spin. The misfit is between the two crystals' lattices, each averaged to its ideal phase's symmetry. Force constants are by central differences: along all 69 directions in PBEsol, and along the soft and polar ones (13 in r²SCAN+rVV10 and 13 in the LDA) in the others, with PBEsol's between the rest. Optical permittivities and Born charges are by perturbation theory, which VASP doesn't have for meta-GGAs. So each permittivity that is labelled r²SCAN+rVV10 has that functional's structure and forces, but PBEsol's optical part and Born charges on that structure. For fields of 1 MV/cm, the atoms are relaxed at fixed strain under the field's forces on their zero-field Born charges, with the symmetry that the field leaves. Gaps are on a finer mesh through Γ. A hybrid's is for the r²SCAN+rVV10 structure, as PBEsol's gap there plus the hybrid's change from it on a coarse mesh. The dielectric-dependent hybrid is PBE0 with its share of exact exchange set to 1 over PBEsol's mean optical permittivity there.", "definitions": "Permittivities are relative and at fixed strain, for one domain with classical ions at 0 K, and have no part from moving walls, hopping defects or carriers. a, b and c are the conventional axes of the ideal rutile structure, as this cell deforms them. Where it shears them, values along a, b and c are along the three perpendicular directions that lie nearest to them. A mean is a third of the trace. A numerical range is for every force constant being 0.1 eV/Å² stiffer or softer, and a permittivity is given as over a value where a direction that carries a dipole is too flat to resolve. The permittivity between two fields is the change in electric displacement over the change in field, each applied to the relaxed cell. An axis's soft mode is the lowest transverse vibration that gives at least a tenth of the ions' permittivity along it, or else the one that gives most. Where several give about a tenth, a slight change in the forces can change which that is. Even with no strain, a film's plane can split equal vibrations, and so their share. A negative frequency is an imaginary one. A polar distortion is one that allows a polarisation which the ions on their ideal sites wouldn't, and may be only a dopant's off-centring. Shifts are from the nearest ideal sites, less the anions' mean shift. Their polarisation has no part from the electrons, and includes that of the atoms that move around a dopant or vacancy, which isn't ferroelectricity. Space groups hold within 0.012 Å, and coordinations are Hoppe's effective ones. A cell's framework is the bonds of the cations on Ti's sites, up to 1.3 times each one's mean length. The cell counts as its phase while it keeps most of the ideal framework's bonds, gains few others, and keeps roughly its shape, so it may be tilted, distorted, or rebuilt around a dopant.", "known_errors": ["Against measurements, where the first method is judged by marks that were set beforehand. In these checks alone, a cell with any polar distortion counts as having a 1/ε of 0, since none of the measured crystals is ferroelectric.", "1/ε of rutile, anatase, SnO₂ and GeO₂ at room temperature, in r²SCAN+rVV10, PBEsol and the LDA: 7 values are off by a mean 27%, 31% and 21%, or with signs −23%, −31% and −19% (mark 20%). That misses.", "1/ε of rutile, titanates and BaZrO₃ under 50 K, in r²SCAN+rVV10, PBEsol and the LDA: 6 values are off by a mean 32%, 49% and 31%, or with signs −27%, −49% and −2.7% (mark 20%). That misses.", "1/ε between undoped oxides or their axes, in r²SCAN+rVV10, PBEsol and the LDA: 20 changes are off by 23%, 24% and 26% of their mean size (mark 50%); the sign is right in 20, 20 and 20 of 20 (mark 80%). That passes. Scored again afterwards, with each polar cell's own permittivity: 20 changes are off by 24%, 26% and 26% of their mean size; the sign is right in 20, 19 and 20 of 20.", "1/ε with doping or alloying, in rutile, perovskites and MgO, where Al in rutile has only a sign, in r²SCAN+rVV10, PBEsol and the LDA: 7 changes are off by 132%, 122% and 136% of their mean size (mark 50%); the sign is right in 8, 5 and 7 of 10 (mark 80%). That misses. Scored again afterwards, with each polar cell's own permittivity: 7 changes are off by 62%, 72% and 63% of their mean size; the sign is right in 8, 6 and 7 of 10.", "Anatase's soft mode under strain, with no measurement on strained rutile, in r²SCAN+rVV10, PBEsol and the LDA: 3 changes are off by 113%, 121% and 62% of their mean size (mark 50%); the sign is right in 3, 3 and 3 of 3 (mark 100%). That misses.", "SrTiO₃'s permittivity between ±1 MV/cm at room temperature, from a fit that is probably extrapolated, and which of two directions in rutile a field lowers more, in r²SCAN+rVV10, PBEsol and the LDA: 1 value is off by 39%, 54% and 17%, or with signs 39%, 54% and 17% (mark 30%); the sign is right in 1, 1 and 1 of 1 (mark 100%). That misses.", "Undoped oxides' soft modes at room temperature, in r²SCAN+rVV10, PBEsol and the LDA: 11 values are off by a mean 17%, 27% and 15%, or with signs −14%, −27% and −9% (mark 15%). That misses.", "Lattice constants from rutile to RuO₂, IrO₂ and SnO₂, in r²SCAN+rVV10, PBEsol and the LDA: 6 changes are off by 10%, 17% and 16% of their mean size (mark 20%); the sign is right in 6, 6 and 6 of 6 (mark 100%). That passes.", "Undoped oxides' lattice constants at room temperature, in r²SCAN+rVV10, PBEsol and the LDA: 12 values are off by a mean 0.2%, 0.3% and 1.2%, or with signs −0.2%, −0.3% and −1.2% (mark 0.5%). That passes.", "Undoped oxides' optical permittivity, which for the first method is PBEsol's on its structure, in r²SCAN+rVV10, PBEsol and the LDA: 7 values are off by a mean 15%, 16% and 15%, or with signs 15%, 16% and 15% (mark 10%). That misses.", "Undoped oxides' gaps, mostly optical ones, in HSE06, the dielectric-dependent hybrid, r²SCAN+rVV10, PBEsol and the LDA: 18 values are off by a mean 8%, 6%, 29%, 42% and 40%, or with signs −2.6%, 3.0%, −29%, −42% and −40% (mark 10%); 11 changes are off by 38%, 20%, 38%, 48% and 43% of their mean size (mark 50%); the sign is right in 10, 11, 10, 9 and 10 of 11 (mark 80%). That passes.", "Undoped rutile TiO₂ is much too soft here. Its permittivity in r²SCAN+rVV10 is about 270 along a and 440 along c, against a measured 90 and 167 at room temperature, and 115 and 251 at 4 K (Samara and Peercy). So it probably turns polar too readily with strain or dopants. In PBEsol even the stress-free crystal distorts, by its vibration at (½, ½, ¼), which the real one doesn't.", "A ferroelectric cell's permittivity is that of one frozen domain. So a dopant or strain that makes it more polar can lower it here, and yet raise it at room temperature, by bringing the Curie point nearer. No such permittivity has a check against measurements.", "A finer k-mesh moved a soft mode's force constant by up to 0.1 eV/Å² in rutile, anatase and SrTiO₃, which is about 3% of a permittivity of 100, and 30% of one of 1,000. Equivalent axes can differ by as much. Four cases were repeated whole on finer meshes, which moved their gaps by under 1%.", "In the first 63 repeats in Quantum ESPRESSO, with other potentials, PBEsol's 1/ε differed by a median 3%. Soft crystals differed more: KTaO₃'s permittivity was about 330 here and 2,500 there, and BaO's 109 and 75.", "A doped cell is one arrangement, and not an average over them. So the arrangement, and the cell's shape, can decide the sign of a change, and of a trend with the share.", "The learned potential slightly favours polar forms. Of the first 135 cells that were searched again from another seed, two ended lower, by 1 and 4 meV per formula unit. "], "doubts": ["Some of these results are doubtful; see the notes after them."], "static_permittivity_normal_to_the_film": {"r²SCAN+rVV10": 91.6, "PBEsol": 88.4, "LDA": 90.4}, "static_permittivity_along_a_b_c": {"r²SCAN+rVV10": [59.4, 56.4, 117], "PBEsol": [50.6, 50.1, 105], "LDA": [57.5, 56.3, 102]}, "mean_static_permittivity": {"r²SCAN+rVV10": 77.7, "PBEsol": 68.6, "LDA": 72.0}, "principal_static_permittivities": {"r²SCAN+rVV10": [43.9, 68.8, 120], "PBEsol": [38.2, 58.1, 109], "LDA": [48.5, 62.3, 105]}, "optical_permittivity_along_a_b_c": {"PBEsol on the r²SCAN+rVV10 structure": [5.76, 5.73, 7.1], "PBEsol": [5.61, 5.55, 6.94], "LDA": [5.83, 5.8, 7.12]}, "normal to the film": {"static_permittivity's_numerical_range": {"r²SCAN+rVV10": [88.1, 95.6], "PBEsol": [85.0, 92.3], "LDA": [87.0, 94.2]}, "permittivity_between_fields_of_±1_MV_per_cm": {"r²SCAN+rVV10": 94.2, "PBEsol": 89.1, "LDA": 92.6}, "polarisation_gained_in_each_field_uC_per_cm2": {"r²SCAN+rVV10": [8.67, 7.84], "PBEsol": [7.92, 7.68], "LDA": [8.23, 8.0]}, "energy_stored_in_each_field_J_per_cm3": {"r²SCAN+rVV10": [4.44, 3.89], "PBEsol": [3.99, 3.81], "LDA": [4.19, 4.03]}}, "soft_mode_along_a_b_c_per_cm": {"r²SCAN+rVV10": [179, 171, 91], "PBEsol": [181, 108, 95], "LDA": [177, 161, 89]}, "its_share_of_the_ions'_permittivity": {"r²SCAN+rVV10": [0.57, 0.53, 0.41], "PBEsol": [0.45, 0.13, 0.26], "LDA": [0.31, 0.17, 0.29]}, "the_cell's_lowest_and_highest_optical_vibration_per_cm": {"PBEsol": [59, 792]}, "gap_eV": {"r²SCAN+rVV10": 2.62, "PBEsol": 2.32, "LDA": 2.25, "HSE06": 3.83, "dielectric-dependent hybrid": 3.73}, "dielectric-dependent_hybrid's_share_of_exact_exchange": 0.161, "space_group": {"r²SCAN+rVV10": "P1, whose arrangement is itself polar", "PBEsol": "P1, whose arrangement is itself polar", "LDA": "P1, whose arrangement is itself polar"}, "a_b_c_A": {"r²SCAN+rVV10": [4.737, 4.747, 2.918], "PBEsol": [4.768, 4.769, 2.907], "LDA": [4.706, 4.725, 2.888]}, "angles_deg": {"r²SCAN+rVV10": [89.7, 93.7, 89.0], "PBEsol": [89.6, 93.8, 88.8], "LDA": [89.8, 94.2, 89.1]}, "volume_per_formula_unit_A3": {"r²SCAN+rVV10": 32.73, "PBEsol": 32.97, "LDA": 32.01}, "mean_polar_shift_of_Ti_along_a_b_c_A": {"r²SCAN+rVV10": [0.099, 0.012, -0.095], "PBEsol": [0.115, 0.005, -0.1], "LDA": [0.095, 0.011, -0.103]}, "polarisation_of_the_ions'_shifts_by_formal_charges_uC_per_cm2": {"r²SCAN+rVV10": 22.6, "PBEsol": 25.1, "LDA": 23.8}, "as_a_film": {"normal_along_a_b_c": [0.54, -0.01, 0.84], "electrode's_a_c_A": {"r²SCAN+rVV10": [4.747, 3.201], "PBEsol": [4.769, 3.211], "LDA": [4.724, 3.192]}, "strain_of_a_c_that_sets_the_plane_percent": {"r²SCAN+rVV10": [3.86, 8.76], "PBEsol": [4.07, 9.43], "LDA": [4.13, 9.52]}, "mean_stress_in_the_plane_GPa": {"r²SCAN+rVV10": 11.9, "PBEsol": 10.5, "LDA": 12.9}, "energy_over_the_stress-free_cell_meV_per_formula_unit": {"r²SCAN+rVV10": 128.8, "PBEsol": 124.7, "LDA": 145.0}}, "what_explains_them_in_r²SCAN+rVV10": {"by_element": {"Al": {"mean_bond_A": 1.92, "shortest_bond_A": 1.868, "coordination": 5.7, "largest_shift_A": 0.02, "mean_PBEsol_born_charge_along_a_b_c_e": [3.51, 3.51, 3.92]}, "Ti": {"mean_bond_A": 1.941, "shortest_bond_A": 1.768, "coordination": 5.2, "largest_shift_A": 0.31, "mean_PBEsol_born_charge_along_a_b_c_e": [5.17, 5.16, 6.7]}, "O": {"largest_shift_A": 0.08, "mean_PBEsol_born_charge_along_a_b_c_e": [-2.55, -2.54, -3.27]}, "F": {"largest_shift_A": 0.15, "mean_PBEsol_born_charge_along_a_b_c_e": [-1.39, -1.49, -1.81]}}, "framework's_bonds": {"ideal": 48, "lost": 0, "new": 0}, "valence_edge": {"over_the_mean_potential_at_the_oxygen_cores_eV": 122.57, "elements'_shares": {"O": 0.95}}, "conduction_edge": {"over_the_mean_potential_at_the_oxygen_cores_eV": 125.19, "elements'_shares": {"Ti": 0.95, "O": 0.05}}}, "changes": {"from": "rutile TiO₂ with 1 Al for Ti and 1 F for O in 8 formula units, in the lowest arrangement found, stress-free", "1000 over the mean static permittivity": {"r²SCAN+rVV10": 1.9, "PBEsol": 5.7, "LDA": 3.4, "methods_agree_on_the_sign": "yes"}, "the gap, in eV": {"r²SCAN+rVV10": 0.19, "PBEsol": 0.25, "LDA": 0.21, "HSE06": 0.18, "dielectric-dependent hybrid": 0.28, "methods_agree_on_the_sign": "yes"}}, "r²SCAN+rVV10_structure": {"cell_A": [[4.764, 4.795, -0.279], [4.692, -4.7, -0.283], [-4.693, -0.074, -5.556]], "fractional_positions": {"Al": "0.3662 0.8712 0.7437", "Ti": "0.1536 0.6395 0.2678; 0.8830 0.3998 0.7667; 0.2288 0.2557 0.5114; 0.6174 0.1419 0.2693; 0.0444 0.0094 0.0080; 0.7745 0.7643 0.5060; 0.5193 0.4975 0.9994", "O": "0.3698 0.1767 0.7498; 0.3632 0.5625 0.7404; 0.0564 0.7511 0.5049; 0.4360 0.7510 0.5022; 0.1232 0.3102 0.2404; 0.1213 0.9289 0.2487; 0.1828 0.4980 0.9947; 0.8751 0.0617 0.7457; 0.8769 0.6803 0.7534; 0.5543 0.2468 0.4999; 0.9335 0.2448 0.4914; 0.6216 0.4248 0.2487; 0.3110 0.9940 0.9948; 0.6222 0.8117 0.2414; 0.7977 0.4948 0.9967", "F": "0.6681 0.9836 0.9747"}}, "notes_on_the_results": {"doubts": ["The dopants have one of several orientations to the film, the same at every strain. In the stress-free cell, PBEsol's permittivity is 134 normal to this plane, and 134 to 155 over the planes that are equivalent without dopants or distortions.", "In r²SCAN+rVV10, PBEsol and the LDA the cell is polar, so its permittivity may be a frozen ferroelectric's, and far from that at room temperature."]}, "run_times": ["a search with the learned potential PET-MAD, 3 runs (12 to 24 atoms): 35 to 152 s each on 16 vCPUs (AMD EPYC).", "a search with the learned potential PET-MAD (24 atoms): 161 s on 32 vCPUs (AMD EPYC).", "PBEsol relaxation in VASP, 10 runs (12 to 24 atoms): 178 to 791 s each on 16 vCPUs (AMD EPYC, Intel Xeon).", "PBEsol forces on displaced atoms in VASP, 20 runs (24 atoms): 691 to 1,134 s each on 16 vCPUs (AMD EPYC, Intel Xeon).", "r²SCAN+rVV10 relaxation in VASP, 3 runs (12 to 24 atoms): 706 to 1,019 s each on 16 vCPUs (AMD EPYC).", "PBEsol permittivity and Born charges by perturbation theory in VASP, 3 runs (24 atoms): 853 to 1,237 s each on 16 vCPUs (AMD EPYC).", "r²SCAN+rVV10 forces on displaced atoms in VASP, 12 runs (24 atoms): 574 to 1,068 s each on 16 vCPUs (AMD EPYC, Intel Xeon).", "r²SCAN+rVV10 relaxation under constant forces in VASP, 3 runs (24 atoms): 1,085 to 1,399 s each on 16 vCPUs (AMD EPYC).", "r²SCAN+rVV10 levels on a fine mesh in VASP (24 atoms): 392 s on 16 vCPUs (AMD EPYC).", "PBEsol relaxation under constant forces in VASP, 2 runs (24 atoms): 378 to 385 s each on 16 vCPUs (AMD EPYC).", "PBEsol levels on a fine mesh in VASP, 3 runs (24 atoms): 171 to 286 s each on 16 vCPUs (AMD EPYC, Intel Xeon).", "LDA relaxation in VASP, 3 runs (12 to 24 atoms): 398 to 656 s each on 16 vCPUs (AMD EPYC).", "LDA forces on displaced atoms in VASP, 6 runs (24 atoms): 154 to 904 s each on 16 vCPUs (AMD EPYC, Intel Xeon).", "LDA permittivity and Born charges by perturbation theory in VASP (24 atoms): 1,377 s on 16 vCPUs (AMD EPYC).", "LDA relaxation under constant forces in VASP, 2 runs (24 atoms): 243 to 438 s each on 16 vCPUs (AMD EPYC, Intel Xeon).", "LDA levels on a fine mesh in VASP (24 atoms): 220 s on 16 vCPUs (AMD EPYC).", "HSE06 single point in VASP, 2 runs (24 atoms): 399 to 554 s each on 32 vCPUs (AMD EPYC, Intel Xeon).", "dielectric-dependent hybrid single point in VASP (24 atoms): 472 s on 32 vCPUs (AMD EPYC)."]}